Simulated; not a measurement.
{"material": "amorphous Ge₂₃Se₃₉Te₃₈", "family": "infrared chalcogenide glasses", "design": {"base": "Se", "second": "Ge", "second_percent": 23, "third": "Te", "third_percent": 38, "fourth": null, "fourth_percent": 0}, "nominal_atomic_percent": {"Ge": 23.0, "Se": 39.0, "Te": 38.0}, "method": "One cell of this glass, which learned potentials quenched from the melt and DFT then relaxed. One cell's values scatter about the glass's. The melts were cooled under a load, which was chosen to bring six trial glasses near their measured densities. So fast a quench leaves more disorder than a real glass has, and the composition may really crystallise or unmix. VASP then calculated the cells in r²SCAN+rVV10 at one k-point, without spin. A cell counts as relaxed if no force is over 0.15 eV/Å. A learned potential proposes how the ions follow a strain or a field, and directions in which it slides are pinned. That can leave one cell's modulus a fifth too high. The moduli are Voigt's averages, an upper bound. Neighbours are counted within 0.4 Å of the sum of their covalent radii but not across four-membered rings, and their means are over the atoms. The mean bond length averages each kind of bond's median. The formation energy is from the elements' crystals and molecules, whose runs had their own cutoff and k-meshes, with no correction. The electrons' responses are plain r²SCAN's. The spectrum is of independent electrons on a finer mesh, with the empty bands raised by HSE06's shift. Tauc's line is fitted where α is 100,000 to 400,000 per cm. The index is at 1550 nm, from that spectrum alone. The index leaves out the defects' absorption, below the Tauc gap or under 0.25 eV in r²SCAN. A nearly gapless cell's index can be a fifth from the others'.", "check_against_measurements": {"summary": "Against measurements on chalcogenide films and glasses, this method's mean error, and its root-mean-square error in a change, were: density 3% low and 4% (32 cases, and 1 with no value); Young's modulus 14% low and 20% (32 cases); index 7% high and 11% (18 cases); dielectric constant κ 4% high and 24% (8 cases, and 2 with no value); Tauc gap 22% low and 29% (27 cases). Over amorphous materials of all sorts, they were 1% high and 2% for 50 bond lengths, and 1% high and 13% for 53 coordination numbers. Between like materials the Tauc gap did no better than predicting no change. There were too few cases to judge dielectric constant κ. No formation energy or thermal conductivity was compared.", "properties": {"density": {"bar": "met", "least_change_taken_as_resolved": "10%"}, "Young's modulus": {"bar": "missed, with an error in a change of 20%, against a bar of 13% and 44% for predicting no change", "least_change_taken_as_resolved": "22%"}, "refractive index": {"bar": "missed, with an error in a change of 11%, against a bar of 3.5% and 22% for predicting no change", "least_change_taken_as_resolved": "13%"}, "mean bond length": {"bar": "missed, with an error in a change of 2.7% among films, against a bar of 2% and 22% for predicting no change", "least_change_taken_as_resolved": "4%"}, "mean coordination number": {"bar": "missed, with an error in a change of 13% (15% among films), against a bar of 10% and 69% for predicting no change", "least_change_taken_as_resolved": "17%"}}, "failed": {"Tauc gap, between like materials": "an error in a change of 29%, against a bar of 9% and 24% for predicting no change"}}, "atoms_in_the_cell": {"Ge": 23, "Se": 39, "Te": 38}, "density_g_per_cm3": 4.715, "youngs_modulus_gpa": 17.076, "mean_coordination": 2.54, "mean_bond_length_angstrom": 2.52, "formation_energy_ev_per_atom": -0.073, "bulk_modulus_gpa": 12.692, "shear_modulus_gpa": 6.693, "failures": [], "structure_from_the_learned_potential": {"cubic_cell_side_angstrom": 14.859, "positions_angstrom": {"Ge": [[5.786, 1.794, 10.684], [13.048, 3.822, 8.958], [9.968, 6.158, 1.723], [3.305, 6.576, 11.944], [13.36, 2.988, 12.479], [5.845, 7.267, 7.248], [1.443, 1.33, 3.641], [2.337, 4.933, 3.253], [8.132, 10.414, 13.497], [10.067, 2.933, 7.363], [9.3, 10.581, 9.927], [1.135, 4.785, 10.684], [4.42, 9.998, 12.616], [6.812, 12.909, 11.024], [5.311, 3.753, 13.363], [9.153, 0.497, 4.863], [8.213, 9.072, 2.508], [7.312, 12.777, 2.324], [8.691, 3.517, 14.6], [2.015, 13.255, 5.958], [6.552, 2.2, 6.871], [5.54, 5.174, 5.071], [3.251, 13.127, 2.609]], "Se": [[7.331, 6.662, 5.482], [6.928, 7.485, 9.372], [7.577, 0.253, 10.44], [0.782, 6.174, 1.948], [10.069, 9.359, 8.044], [2.694, 0.677, 5.563], [14.012, 1.69, 4.091], [4.371, 5.388, 7.112], [4.43, 6.054, 3.169], [1.281, 14.398, 2.161], [13.365, 4.053, 14.627], [2.721, 11.598, 4.344], [6.743, 3.936, 11.435], [4.225, 8.453, 10.81], [6.121, 9.288, 14.114], [9.077, 1.417, 13.561], [3.47, 4.87, 10.318], [10.19, 2.619, 5.037], [2.564, 2.844, 2.189], [6.444, 3.463, 0.58], [0.728, 2.699, 11.679], [0.159, 5.041, 8.548], [6.013, 2.898, 4.666], [7.941, 3.674, 8.128], [11.491, 4.836, 7.496], [9.114, 9.093, 11.763], [10.543, 6.976, 14.322], [1.579, 4.629, 5.492], [12.001, 4.267, 11.011], [10.86, 12.354, 10.145], [13.309, 1.545, 8.36], [7.247, 11.482, 9.188], [4.266, 5.809, 13.976], [8.046, 12.721, 13.031], [10.046, 3.816, 1.669], [5.282, 14.338, 3.171], [7.487, 0.053, 6.529], [7.718, 6.869, 1.787], [0.908, 6.702, 12.111]], "Te": [[13.557, 11.251, 3.029], [4.297, 12.441, 11.549], [11.109, 0.536, 14.836], [13.552, 10.689, 6.007], [3.889, 12.624, 0.147], [14.29, 13.296, 6.438], [14.642, 13.183, 10.311], [8.041, 11.747, 4.798], [4.375, 9.346, 6.619], [1.111, 9.939, 9.336], [2.007, 8.213, 7.378], [4.114, 1.454, 12.695], [14.022, 4.105, 4.961], [3.429, 12.708, 8.07], [9.548, 10.543, 0.806], [13.545, 9.778, 0.063], [1.972, 14.63, 9.421], [3.484, 8.989, 1.49], [11.646, 13.237, 2.872], [8.951, 5.458, 12.846], [4.467, 1.92, 8.423], [9.298, 6.989, 8.699], [5.136, 0.244, 0.541], [6.063, 10.083, 3.506], [13.089, 6.443, 13.861], [10.73, 13.348, 5.513], [2.185, 9.714, 13.961], [10.015, 9.287, 4.363], [11.85, 11.864, 12.415], [14.275, 12.484, 0.097], [10.876, 0.939, 8.827], [1.27, 8.445, 2.988], [1.088, 12.802, 12.75], [13.411, 9.576, 12.074], [13.363, 9.475, 8.695], [11.607, 7.054, 3.435], [12.824, 0.478, 12.682], [8.581, 0.417, 2.378]]}}, "structure_relaxed_by_dft": {"cubic_cell_side_angstrom": 15.009, "positions_angstrom": {"Ge": [[5.833, 1.769, 10.791], [13.169, 3.631, 9.225], [9.97, 6.235, 1.678], [3.313, 6.456, 11.993], [13.576, 2.894, 12.798], [5.89, 7.368, 7.265], [1.475, 1.53, 3.568], [2.387, 5.244, 3.321], [8.12, 10.474, 13.511], [10.177, 2.86, 7.536], [9.474, 10.841, 10.078], [1.181, 4.546, 10.817], [4.437, 9.901, 12.583], [6.741, 12.96, 11.084], [5.424, 3.78, 13.47], [9.258, 0.46, 5.0], [8.156, 9.175, 2.437], [7.261, 13.01, 2.38], [8.793, 3.524, 14.731], [1.91, 13.696, 5.893], [6.652, 2.256, 6.931], [5.642, 5.252, 5.115], [3.378, 13.52, 2.627]], "Se": [[7.426, 6.754, 5.532], [7.108, 7.609, 9.328], [7.573, 0.195, 10.666], [1.021, 6.666, 1.964], [10.184, 9.753, 8.075], [2.771, 0.891, 5.465], [14.225, 1.786, 4.27], [4.473, 5.411, 7.152], [4.542, 6.225, 3.25], [1.508, 14.835, 1.953], [13.492, 4.019, 14.918], [2.691, 12.002, 4.316], [6.841, 3.89, 11.533], [4.267, 8.306, 10.802], [6.146, 9.282, 14.124], [9.141, 1.377, 13.779], [3.509, 4.691, 10.404], [10.428, 2.504, 5.214], [2.455, 3.164, 2.172], [6.547, 3.571, 0.553], [0.773, 2.519, 11.943], [0.201, 4.683, 8.672], [6.119, 2.963, 4.719], [8.052, 3.734, 8.162], [11.627, 4.72, 7.789], [9.022, 9.177, 11.732], [10.633, 7.0, 14.409], [1.426, 4.922, 5.482], [12.273, 4.226, 11.318], [11.02, 12.502, 10.689], [13.299, 1.33, 8.646], [7.473, 11.745, 9.191], [4.337, 5.82, 14.035], [7.942, 12.785, 13.131], [10.065, 3.875, 1.693], [5.404, 14.719, 3.199], [7.566, 0.089, 6.641], [7.722, 6.916, 1.793], [0.934, 6.482, 12.197]], "Te": [[13.86, 12.042, 2.808], [4.208, 12.363, 11.549], [11.198, 0.651, 0.117], [14.09, 10.887, 6.251], [4.203, 12.678, 0.345], [14.31, 13.652, 6.141], [14.773, 13.593, 10.577], [7.98, 11.861, 4.832], [4.259, 9.365, 6.688], [1.257, 9.567, 9.741], [2.021, 8.052, 7.575], [4.217, 1.456, 12.881], [14.183, 4.34, 4.455], [3.108, 12.886, 8.024], [9.505, 10.563, 0.682], [13.4, 10.317, 0.443], [1.998, 14.874, 9.586], [3.696, 9.604, 1.418], [11.466, 13.439, 2.735], [9.096, 5.448, 12.966], [4.57, 1.896, 8.491], [9.514, 7.347, 8.61], [5.308, 0.319, 0.498], [6.021, 10.026, 3.652], [13.218, 6.455, 14.178], [10.705, 13.313, 5.464], [2.315, 9.212, 13.942], [9.997, 9.468, 4.276], [11.785, 11.628, 13.035], [0.19, 12.413, 14.979], [10.832, 0.873, 9.075], [1.495, 8.948, 2.97], [0.962, 11.793, 12.346], [13.132, 9.28, 12.485], [13.691, 10.031, 8.824], [11.615, 7.253, 3.309], [12.972, 0.383, 13.041], [8.646, 0.413, 2.516]]}}, "run_times": ["melt and quench on a learned NEP in LAMMPS, and an anneal on PET-MAD-S 1.6, 6 runs (100 atoms): 783 to 805 s each on 4 vCPUs (AMD EPYC).", "r²SCAN+rVV10 relaxation in VASP, 6 runs (100 atoms): 678 to 1,995 s each on 16 vCPUs (AMD EPYC).", "r²SCAN response to a field in VASP, 3 runs (100 atoms): 1,153 to 3,544 s each on 16 vCPUs (AMD EPYC, Intel Xeon).", "r²SCAN+rVV10 force constants in VASP, 3 runs (100 atoms): 870 to 1,087 s each on 16 vCPUs (AMD EPYC).", "r²SCAN+rVV10 elastic constants in VASP, 6 runs (100 atoms): 906 to 1,748 s each on 16 vCPUs (AMD EPYC, Intel Xeon).", "HSE06 levels in VASP, 4 runs (100 atoms): 170 to 290 s each on 16 vCPUs (Intel Xeon).", "r²SCAN optical spectrum in VASP, 4 runs (100 atoms): 424 to 1,065 s each on 16 vCPUs (AMD EPYC, Intel Xeon).", "r²SCAN response to a field in VASP, with no result: 8,743 s on 16 vCPUs (Intel Xeon)."]}